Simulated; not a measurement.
{"formula": "Y5Te4S", "space_group": "I4/mmm", "property": "plasma frequency and Fermi velocity", "method": {"name": "r²SCAN+rVV10", "program": "The DFT code and BoltzTraP2 26.3.1", "known_error": "In our tests on 28 metals, its plasma frequencies missed the measured ones by 13% in the median and were mostly too high, most of all in the magnets Fe and FeSn, at 1.7 and 2.6 times the measured."}, "notes": ["BoltzTraP2 interpolated the bands from 513 irreducible k-points. The sums over the Fermi surface are at 300 K, without spin–orbit coupling. The plasma frequency is Drude's, unscreened. All electrons are taken to have one mean free path λ, which isn't calculated. Correlations that make electrons heavier are left out."], "structure": {"cell": {"a": 4.188, "c": 31.279}, "sites": [["Y", "2a", 0, 0, 0], ["Y", "4e", 0, 0, 0.2123], ["Y", "4e", 0, 0, 0.4164], ["Te", "4e", 0, 0, 0.1015], ["Te", "4e", 0, 0, 0.3111], ["S", "2b", 0, 0, 0.5]], "relaxed_in": "r²SCAN+rVV10", "starting_structure": "a calculated one from the Alexandria database"}, "values": {"plasma_frequency_eV": 3.62, "rms_fermi_velocity_1e5_m_per_s": 5.94, "resistivity_times_mean_free_path_1e-16_ohm_m2": 23.6, "lowest_plasma_frequency_eV": 0.89, "highest_plasma_frequency_eV": 4.39, "resistivity_times_mean_free_path_along_best_axis_1e-16_ohm_m2": 16.2, "resistivity_times_mean_free_path_along_worst_axis_1e-16_ohm_m2": 265}, "ground_state": {"method": "r²SCAN+rVV10", "program": "dft", "energy_above_hull_meV_per_atom": 66, "magnetic_order": "none"}, "notes_on_the_results": {"notes": ["The plasma frequency is 4.39 eV in the ab plane and 0.89 along c, with a root mean square of 3.62. On their own k-mesh, these sums have 0.39 states per eV and atom at the Fermi level.", "The resistivity times λ is 16.2 × 10⁻¹⁶ Ω m² in the ab plane and 265 along c, with a harmonic mean of 23.6."]}, "run_times": {"this_property": ["r²SCAN+rVV10 single point with band energies, 7 runs (10 atoms, 200 k-points): from 7 s (bands at 35 k-points) to 20 s (bands at 513 k-points) on 16 vCPUs (AMD EPYC), summing to 1.9 min.", "BoltzTraP2, band interpolation and Boltzmann transport, 4 runs (10 atoms, 7 bands): from 3 s (35 irreducible k-points) to 5 s (513 irreducible k-points) on 4 vCPUs (AMD EPYC), summing to 14 s.", "Together these used 32 vCPU-minutes."]}}